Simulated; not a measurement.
{"formula": "CoB2O4", "space_group": "C2/c", "property": "electric field gradients and quadrupole couplings", "method": {"name": "r²SCAN+U (U = 2.3 eV on Co)", "program": "dft", "known_error": "In our tests on 74 crystals, none a known magnet or with a U, 83 quadrupole couplings lay typically 10% from the measured ones, but small ones can be far off, and in four salts with nearly degenerate d orbitals Fe's Mössbauer splittings were mostly 1.6 to 3 times too large."}, "notes": ["The gradients are for atoms at rest. Vzz is the tensor's principal value of largest size. A coupling is the size of eQVzz/h, for the isotope's tabulated quadrupole moment Q (Stone, IAEA, INDC(NDS)-0833, 2021). A site's number counts its element's sites in the structure's order.", "The gradients are those of the magnetic state, whose order, uneven filling of the orbitals or slight distortion can give a site a gradient or an asymmetry that the structure's symmetry forbids. Where it makes a site's atoms differ, the largest is given. An NQR line leaves out the hyperfine field of that order, which would split it.", "The remaining notes are on the crystal's structure and ground state.", "In our tests on oxides, the gap in r²SCAN with a U missed measured ones by 0.5 eV on average, and was about as often too wide as too narrow.", "r²SCAN+U can choose the wrong magnetic order, or give one to a crystal that really has none."], "caution": "The crystal's structure or ground state is in some doubt; see the notes after the results.", "structure": {"cell": {"a": 9.354, "b": 5.616, "c": 4.429, "beta": 108.42}, "sites": [["Co", "4e", 0, 0.1568, 0.25], ["B", "8f", 0.1865, 0.3922, 0.875], ["O", "8f", 0.139, 0.4131, 0.533], ["O", "8f", 0.1448, 0.1527, 0.9781]], "relaxed_in": "r²SCAN+U (U = 2.3 eV on Co)", "starting_structure": "a calculated one from the Materials Project"}, "values": {"sites": {"Co": {"Vzz_1e21_V_per_m2": 10.1, "asymmetry": 0.36, "isotope": "59Co", "quadrupole_coupling_size_MHz": 103, "highest_NQR_line_MHz": 21.7}, "B": {"Vzz_1e21_V_per_m2": -0.59, "asymmetry": 0.72, "Vzz_axis": "at 31° to its shortest bond (to O)", "isotope": "11B", "quadrupole_coupling_size_MHz": 0.576, "highest_NQR_line_MHz": 0.312}, "O1": {"Vzz_1e21_V_per_m2": -10.4, "asymmetry": 0.76, "isotope": "17O", "quadrupole_coupling_size_MHz": 6.42, "highest_NQR_line_MHz": 1.77}, "O2": {"Vzz_1e21_V_per_m2": -8.17, "asymmetry": 0.13, "isotope": "17O", "quadrupole_coupling_size_MHz": 5.05, "highest_NQR_line_MHz": 1.51}}}, "ground_state": {"method": "r²SCAN+U", "program": "dft", "energy_above_hull_meV_per_atom": 47, "magnetic_order": "antiferromagnetic"}, "notes_on_the_results": {"notes": ["By Löwdin's projections, B's p orbital along the axis of Vzz holds 0.61 electrons, and the two across it 0.57 each on average. These counts move charge from anions to cations, so they compare only between sites with like neighbours, and to about 0.03 electron. In our tests an imbalance of under 0.2 electron followed the gradient poorly.", "The remaining notes are on the crystal's structure and ground state.", "The electrons with a U may settle in several states, and this is the lowest that a search found in this cell."]}, "run_times": {"this_property": ["r²SCAN+U single point with electric field gradients (28 atoms, 216 k-points, spin-polarised): 33 s on 16 vCPUs (AMD EPYC).", "r²SCAN+U single point (28 atoms, 216 k-points, spin-polarised): 51 s on 16 vCPUs (AMD EPYC).", "Together these used 22 vCPU-minutes."]}}